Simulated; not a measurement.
{"formula": "BaGa2Ge2O8", "space_group": "P2_1/c", "property": "point defect", "of": {"defect": "F on O's site", "site": ["O", "4e", 0.4297, 0.1906, 0.5746]}, "method": {"name": "r²SCAN supercell at one k-point, searched from several starting structures in PBEsol, relaxed in VASP, given its energies by single points in our DFT code, corrected for its size, and set against HSE06's band edges", "program": "VASP 6.6.1 for the supercells' structures, with our DFT code for their energies, our DFT code for the band edges and the permittivity, and pydefect 0.10.1 for the correction", "known_error": "Twenty donors' levels were 0.15 eV from measured ones on average, but the seven deeper than 0.1 eV were 0.4 off and the worst 1.4; formation energies were 0.5 eV off for Schottky and Frenkel pairs, nearly all in halides, and a like calculation of neutral oxygen vacancies was 0.8 eV off. All those tests but the oxygen vacancies' had VASP's energies for the supercells, and not our DFT code's. The cells weren't relaxed again in our DFT code, which would usually change the energies only slightly. A capture's relaxation and emission peak are more sensitive to that."}, "notes": ["The remaining notes are on the crystal's structure and ground state.", "The gap in r²SCAN is typically 20 to 30% too narrow, by our tests."], "caution": "Some of these results are doubtful; see the notes after them.", "structure": {"cell": {"a": 8.794, "b": 9.954, "c": 9.372, "beta": 90.32}, "sites": [["Ba", "4e", 0.2499, 0.0879, 0.1087], ["Ga", "4e", 0.0712, 0.6919, 0.0615], ["Ga", "4e", 0.4328, 0.0798, 0.7288], ["Ge", "4e", 0.0628, 0.0835, 0.7355], ["Ge", "4e", 0.4386, 0.6961, 0.065], ["O", "4e", 0.006, 0.0771, 0.3027], ["O", "4e", 0.0587, 0.6336, 0.6257], ["O", "4e", 0.0629, 0.1916, 0.5898], ["O", "4e", 0.2447, 0.0879, 0.8137], ["O", "4e", 0.2609, 0.6433, 0.0065], ["O", "4e", 0.4297, 0.1906, 0.5746], ["O", "4e", 0.4411, 0.6363, 0.624], ["O", "4e", 0.4928, 0.0896, 0.2992]], "relaxed_in": "r²SCAN", "starting_structure": "a measured one from the Crystallography Open Database"}, "values": {"host_band_gap_eV": 5.32, "stable_charges": [1, -1], "transition_levels": [{"charges": "+1/-1", "above_valence_band_eV": 4.06, "below_conduction_band_eV": 1.26}], "formation_energy_with_fermi_level_at_valence_band_top_eV": {"+1": -2.18, "0": 2.24, "-1": 5.95}, "formation_energy_with_fermi_level_in_mid_gap_eV": 0.48, "growth_for_these_energies": {"favours_the_defect": "most", "chemical_potentials_from_elements_at_0_K_eV": {"F": -4.0, "O": -2.76}, "in_equilibrium_with": ["elemental Ge", "solid Ga₂O₃ from the Materials Project", "solid BaGe₄O₉ from the Materials Project", "solid BaF₂ from the Materials Project"]}, "capture_of_a_carrier": {"charge_before": -1, "captures": "hole", "zero_phonon_line_eV": 3.71, "relaxation_energy_eV": 2.18, "mean_phonon_energy_meV": null, "huang_rhys_factor": null, "classical_barrier_to_nonradiative_capture_eV": null, "emission_peak_if_radiative_eV": 1.52, "emission_width_at_300_K_eV": 0.83}}, "ground_state": {"method": "r²SCAN", "program": "our DFT code", "energy_above_hull_meV_per_atom": 0, "magnetic_order": "none"}, "notes_on_the_results": {"notes": ["Charges from +1 to −1 were calculated, in a supercell of 104 atoms whose images lie 12.8 Å apart. There, at one mean-value k-point, away from Γ, VASP relaxed 15 defect structures with PBEsol, and then, with r²SCAN, the best at each charge that the defect held. A relaxation stops, often at its first step in the second functional, once it is predicted to gain under 4 meV more in the first or 8 meV in the second, and that gain is counted. One that runs out of steps may have up to 50 meV left. The size correction (after Kumagai and Oba) uses a static permittivity of 7.1 to 7.3 by axis. Of three sites it is on the one that is lowest at a charge of +1, by 0.05 and 0.07 eV in PBEsol. Its other charges were started only there, and on another site its levels may differ. Of the eight sites that O has, only three were calculated.", "Aligned by the mean electrostatic potential, HSE06's valence-band top lies 0.83 eV below r²SCAN's, and its conduction-band bottom 0.38 eV above r²SCAN's, whose gap is 4.11 eV with the supercell's settings. Unless it is said below, a deep level stays put while those edges move, so its depth changes by that edge's shift.", "The formation energies and levels are from single points in our DFT code with r²SCAN, at the same k-point, on the structures that VASP relaxed: the perfect cell's and the defect's at charges of +1, 0 and −1. The elements' energies are our DFT code's too, as the chemical potentials are. The structures, the spins, the orbitals that decide which states count and the relaxation that follows a capture are VASP's. So are r²SCAN's own gap and band edges above, and the energy by which the perfect crystal traps a carrier, which therefore compares only roughly with the energies here.", "The level (+1/−1) takes more than one electron at once (negative U), and there the charge 0 lies 0.36 eV higher.", "At a charge of +1, it has 1 Ge at 1.91 Å and 1 Ga at 1.94 Å, where O had 1 Ge at 1.75 Å and 1 Ga at 1.82 Å. At a charge of −1, it has 1 Ga at 2.09 Å, 1 O at 2.44 Å, 2 Ba at 2.56 to 2.99 Å and 2 Ge at 2.61 to 2.76 Å, where O had 1 Ge at 1.75 Å, 1 Ga at 1.82 Å and 1 Ba at 2.73 Å (of which 1 Ge is now 3.77 Å away), and lies 2.5 Å off the site, and one O atom has moved 1.0 Å off its site.", "At a charge of −1 the defect can capture a hole from the valence-band top, which frees 3.71 eV. The atoms then rearrange, by 18.9 amu^½ Å in mass-weighted distance, and give 2.18 eV to phonons, so the emission peaks at 1.52 eV. Of that relaxation, 0.33 eV is the correction for the cell's size, mostly for the ions' polarisation beyond it. The motion and its forces are only those within the cell. An atom moves by 1.5 Å or more, so that distance is too long if a like site lies nearer. By the forces that set off that motion, the phonons' mean energy is 29 meV, and so the Huang–Rhys factor is 74. That makes the band 0.60 eV wide at half its height in the cold, and 0.83 eV at 300 K. The two states' parabolas cross 0.27 eV up, which is the classical barrier to capture without light. Any error in HSE06's gap passes into these energies. This capture is at the level (0/−1), 3.71 eV above the valence-band top and 1.61 eV below the conduction-band bottom. That isn't among the levels above, since the state at a charge of 0 misses being stable by 0.36 eV where it comes nearest. In that state, with one unpaired electron and 61% of the atoms' spin on one Ge and one O, it has 1 Ga at 1.80 Å and 1 Ba at 2.64 Å, where O had 1 Ge at 1.75 Å, 1 Ga at 1.82 Å and 1 Ba at 2.73 Å (of which 1 Ge is now 2.89 Å away), and one Ge atom has moved 1.0 Å away from the defect's site. One pair of parabolas doesn't describe so long a move, so the phonons' energy, the Huang–Rhys factor and the barrier can't be trusted. The hole is taken from its band's edge, though by this method it first traps itself in this crystal, by 0.92 eV, which would lower the zero-phonon line by as much. In our tests in GaN, this method's emission peaks were 0.15 to 0.9 eV too low.", "F₂ and O₂ are taken as no richer than at 1000 K and 1 bar, and all else is at 0 K. With the Fermi level less than 2.18 eV above the valence-band top its energy is below zero, so it would form until it had pushed the Fermi level back.", "At a charge of −1 it has moved so far that it is really an interstitial beside a vacancy. Only the nearest neighbours are listed, so longer bonds may be left out. HSE06 often makes so wide a gap too narrow, by a few tenths of an eV or, in the widest, by over 2 eV, so levels may lie further from one edge or both than is given, and one just inside the true gap may be missed. The edges' error also passes into the formation energies of charged states, and of those with a shallow or localised carrier.", "The remaining notes are on the crystal's structure and ground state.", "An estimate puts this formula's other structure higher. It rests on a stored DFT result in our DFT code's r²SCAN+rVV10, shifted by a fit to the scale of our DFT code's r²SCAN. Only the shift depends on a structure that a learned potential relaxed."]}, "run_times": {"this_property": ["Our DFT code, r²SCAN single point (52 atoms, 16 k-points): 18 s on 16 vCPUs (AMD EPYC).", "Our DFT code, r²SCAN single point, 4 runs (104 atoms, 1 k-point): from 35 s (charged cell) to 4.0 min (spin-polarised) on 4 vCPUs (Intel Xeon), summing to 8.7 min.", "Our DFT code, HSE06 single point with band energies (52 atoms, 8 k-points, bands at 1 k-point): 3.6 min on 32 vCPUs (AMD EPYC).", "Our DFT code, r²SCAN single point with band energies (52 atoms, 24 k-points, bands at 4 k-points): 23 s on 16 vCPUs (AMD EPYC).", "Our DFT code, r²SCAN DFPT Γ-point phonons, permittivity and Born charges with their ground state (52 atoms, 16 k-points, further k-points of its own for the field's response): 4.8 min on 16 vCPUs (AMD EPYC).", "pydefect, finite-size charge corrections, 15 runs: 2 to 3 s each on 4 vCPUs, summing to 34 s.", "Its runs, timed or not, include those on the perfect crystal, and any on an element, but not those behind its hull of competing phases."]}}